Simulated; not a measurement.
{"formula": "AgCuAs2Se4", "space_group": "Fmm2", "property": "optical response and colour of a metal", "method": {"name": "r²SCAN+rVV10", "program": "dft", "known_error": "In our tests on 21 metals, its reflectance near 633 nm missed the measured one by 4 percentage points in the median, but by 19 to 28 in copper, TiN and AuAl₂, and in an earlier test by 38 in VN."}, "notes": ["The spectrum is that of independent particles, without local fields or spin–orbit coupling. The free electrons' damping isn't calculated, but taken as 0.1 eV. The transitions between bands are smeared by 0.1 eV, and their lifetimes, which would smooth peaks and dips, are left out.", "A reflectance is a flat surface's at normal incidence, and the colour is that of its mirror reflection in daylight. They and ε are means over polarisations. The film is free-standing and has that mean ε, and the sunlight is AM1.5G. The sphere is far smaller than the wavelength, and a value for a range is a mean over photon energy.", "The lowest plasmon is taken as the first energy at which ε₁ rises through zero with an ε₂ under 2, or under 5 if that zero is sharp. The strongest peak of energy loss can lie far higher. Over 8 eV ε₁ often grazes zero, so the plasmon can be many eV wide, and another zero could have counted. Its energy hasn't been tested against measurement.", "The remaining notes are on the crystal's structure and ground state.", "r²SCAN+rVV10 puts Cu's and Ag's filled d levels too high, so such a compound's gap is typically 0.6 to 1.1 eV too narrow, and can close."], "caution": "The crystal's structure or ground state is in some doubt; see the notes after the results.", "values": {"unscreened_plasma_energy_of_free_electrons_eV": 2.49, "least_unscreened_plasma_energy_over_polarisations_eV": 1.2, "polarisation_of_plasmon_and_onset": "along b", "lowest_plasmon_eV": 17.76, "interband_onset_eV": null, "reflectance_percent": {"450 nm": 49, "550 nm": 56, "633 nm": 62, "650 nm": 63}, "permittivity_at_633_nm": {"ε1": -7.0, "ε2": 14}, "interband_ε2": {"0.5 eV": 114, "0.75 eV": 84, "1 eV": 54, "1.25 eV": 31, "1.5 eV": 21, "2 eV": 13, "3 eV": 9.3, "5 eV": 8.2}, "plasmonic_quality_−ε1/ε2_at_633_nm": 0.51, "colour_CIELAB": {"L*": 80, "a*": 2, "b*": 8, "C*": 8}, "sunlight_absorbed_by_an_opaque_piece_percent": 38, "daylight_through_a_10_nm_film_percent": 35, "width_of_hyperbolic_range_eV": 0.0, "absorption_of_a_small_sphere_in_water_um2_per_um3": {"400 to 700 nm": 20, "700 to 1350 nm": 4.2}, "mean_interband_ε2_from_800_to_2500_nm": 59}, "structure": {"cell": {"a": 7.817, "b": 10.579, "c": 7.977}, "sites": [["Ag", "4a", 0, 0, 0], ["Cu", "4a", 0, 0, 0.5183], ["As", "8b", 0.25, 0.25, 0.2434], ["Se", "8c", 0, 0.2274, 0.4441], ["Se", "8d", 0.2361, 0, 0.7164]], "relaxed_in": "r²SCAN+rVV10", "starting_structure": "a calculated one from the Alexandria database"}, "ground_state": {"method": "r²SCAN+rVV10", "program": "dft", "energy_above_hull_meV_per_atom": 105, "magnetic_order": "none"}, "notes_on_the_results": {"notes": ["The free electrons' plasma energy is 2.49 eV (2.5 along a, 3.3 along b and 1.2 along c). The plasmon is given for light polarised along b, where the crystal conducts best. That polarisation's ε₁ first rises through zero at 0.17 eV, but with an ε₂ of 364 that is too damped to count as a plasmon. The lowest zero that is sharp, or has little loss, is the plasmon at 17.76 eV.", "For light polarised along b, the ε₂ of the transitions between bands is already over 1 at 0.3 eV, the lowest energy that is looked at, so no onset is given. A clear window, in which it stays under 1 just above the plasmon, is looked for only where the plasmon lies under 5 eV.", "At 633 nm, by axis, ε is −4.8 + 15i along a, −18 + 10i along b and 2.0 + 17i along c. Depending on the polarisation, it reflects 56% along a, 81% along b and 49% along c, a contrast of 32 points.", "The absorption of a small sphere of it in water has no strong, clear peak between 0.5 and 5 eV, but rises to 61 μm² per μm³ by 5 eV. The sphere's plasmon needs ε₁ near −3.5 and a small ε₂.", "From 0.31 eV to 4.79 eV, ε₁ is negative for one polarisation and positive for another. But to count as hyperbolic it has to be larger in size than ε₂ in both, and no such range is 0.05 eV wide. Within that stretch it comes nearest at 0.81 eV, where ε is −14 + 52i along a, −72 + 138i along b and 17 + 33i along c.", "The remaining notes are on the crystal's structure and ground state.", "The crystal's relaxation moved far from the starting structure."]}, "run_times": {"this_property": ["r²SCAN+rVV10 single point with independent-particle optics (8 atoms, 400 k-points, 200-point k-mesh for the optics, 115 bands, k·p interpolation between the k-points): 2.0 min on 4 vCPUs (AMD EPYC)."]}}